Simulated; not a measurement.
{"series": "Permittivity and gap: rutile TiO₂ with n times 2 Ga for Ti and 1 O vacancy, in the lowest arrangement found, stress-free", "what_changes": "the share", "about": "These values are gathered from the members' own records, and the series may have further members that aren't given here. A pair of members is compared in the methods that have both. The methods disagree on it if two put it in opposite orders, each by more than any stated margin, and it's otherwise too close to tell if one is within that margin. Signs are counted likewise. A percentage is null where the mean size is within the margin. Agreement between methods doesn't show that they're right.", "quantities": [{"quantity": "1000 over the mean static permittivity"}, {"quantity": "the permittivity between fields of ±1 MV/cm along the most polarisable axis", "methods_and_checks": [{"for": ["n = 0"], "about": "DFT in VASP at 0 K, in small ordered cells, from structures that the learned potential PET-MAD proposed. Each functional has its own relaxations. Of the checks against measurements that bear on such cells, r²SCAN+rVV10 passed none and missed 1, as the members' records say."}, {"for": ["n = 1 in 24 formula units, Ti₂₂Ga₂O₄₇", "n = 1 in 16 formula units, Ti₁₄Ga₂O₃₁", "n = 1 in 12 formula units, Ti₁₀Ga₂O₂₃", "n = 1 in 8 formula units, Ti₆Ga₂O₁₅", "n = 2 in 8 formula units, Ti₄Ga₄O₁₄"], "about": "DFT in VASP at 0 K, in small ordered cells, from structures that the learned potential PET-MAD proposed. Each functional has its own relaxations. Of the checks against measurements that bear on such cells, r²SCAN+rVV10 passed none and missed 1, as the members' records say. A doped cell is one arrangement in one shape of cell, either of which can decide the sign of a change."}], "members": [{"member": "n = 0", "note": "Its own record lists a doubt.", "r²SCAN+rVV10": 304.0, "LDA": 272.0}, {"member": "n = 1 in 24 formula units, Ti₂₂Ga₂O₄₇", "note": "Its own record lists a doubt.", "r²SCAN+rVV10": 245.0, "LDA": 220.0}, {"member": "n = 1 in 16 formula units, Ti₁₄Ga₂O₃₁", "note": "The field switches it in r²SCAN+rVV10 and PBEsol. Its own record lists a doubt.", "r²SCAN+rVV10": 233.0, "LDA": 212.0}, {"member": "n = 1 in 12 formula units, Ti₁₀Ga₂O₂₃", "note": "Its own record lists a doubt.", "r²SCAN+rVV10": 227.0, "LDA": 215.0}, {"member": "n = 1 in 8 formula units, Ti₆Ga₂O₁₅", "note": "As the cell repeats, its added Ga atoms form endless rows of sites under 4.7 Å apart. The field switches it in PBEsol. Its own record lists a doubt.", "r²SCAN+rVV10": 107.0, "LDA": 98.9}, {"member": "n = 2 in 8 formula units, Ti₄Ga₄O₁₄", "note": "As the cell repeats, its added Ga atoms form an endless network of sites under 4.7 Å apart. Its own record lists a doubt.", "r²SCAN+rVV10": 30.0, "LDA": 30.3}], "agreement": {"margin": 8.2, "all methods": {"on_each_member's_sign": {"agree": 6, "disagree": 0}, "on_each_pair's_order": {"agree": 12, "disagree": 0, "too_close_to_tell": 3}}, "LDA against r²SCAN+rVV10": {"on_each_member's_sign": {"agree": 6, "disagree": 0}, "on_each_pair's_order": {"agree": 12, "disagree": 0, "too_close_to_tell": 3}, "mean_difference": -16.3, "mean_absolute_difference_as_percent_of_the_mean_size": 8.6, "mean_absolute_difference_in_changes_between_members_as_percent_of_their_mean_size": 12.4}}}, {"quantity": "the gap, in eV", "methods_and_checks": [{"for": ["n = 0"], "about": "DFT in VASP at 0 K, in small ordered cells, from structures that the learned potential PET-MAD proposed. Each functional has its own relaxations, but for the hybrids and any G₀W₀, which are on the r²SCAN+rVV10 structures. Of the checks against measurements that bear on such cells, HSE06 passed 1 and missed none, as the members' records say."}, {"for": ["n = 1 in 24 formula units, Ti₂₂Ga₂O₄₇", "n = 1 in 16 formula units, Ti₁₄Ga₂O₃₁", "n = 1 in 12 formula units, Ti₁₀Ga₂O₂₃", "n = 1 in 8 formula units, Ti₆Ga₂O₁₅", "n = 2 in 8 formula units, Ti₄Ga₄O₁₄"], "about": "DFT in VASP at 0 K, in small ordered cells, from structures that the learned potential PET-MAD proposed. Each functional has its own relaxations, but for the hybrids and any G₀W₀, which are on the r²SCAN+rVV10 structures. Of the checks against measurements that bear on such cells, HSE06 passed 1 and missed none, as the members' records say. A doped cell is one arrangement in one shape of cell, either of which can decide the sign of a change."}], "members": [{"member": "n = 0", "note": "Its own record lists a doubt.", "r²SCAN+rVV10": 2.21, "LDA": 1.84, "HSE06": 3.4, "dielectric-dependent hybrid": 3.0, "G₀W₀": 3.56}, {"member": "n = 1 in 24 formula units, Ti₂₂Ga₂O₄₇", "note": "Its own record lists a doubt.", "r²SCAN+rVV10": 2.26, "LDA": 1.87, "HSE06": 3.46, "dielectric-dependent hybrid": 3.14}, {"member": "n = 1 in 16 formula units, Ti₁₄Ga₂O₃₁", "note": "Its own record lists a doubt.", "r²SCAN+rVV10": 2.35, "LDA": 1.94, "HSE06": 3.53, "dielectric-dependent hybrid": 3.28}, {"member": "n = 1 in 12 formula units, Ti₁₀Ga₂O₂₃", "note": "Its own record lists a doubt.", "r²SCAN+rVV10": 2.31, "LDA": 1.88, "HSE06": 3.52, "dielectric-dependent hybrid": 3.28}, {"member": "n = 1 in 8 formula units, Ti₆Ga₂O₁₅", "note": "As the cell repeats, its added Ga atoms form endless rows of sites under 4.7 Å apart. Its own record lists a doubt.", "r²SCAN+rVV10": 2.45, "LDA": 2.03, "HSE06": 3.69, "dielectric-dependent hybrid": 3.54}, {"member": "n = 2 in 8 formula units, Ti₄Ga₄O₁₄", "note": "As the cell repeats, its added Ga atoms form an endless network of sites under 4.7 Å apart. Its own record lists a doubt.", "r²SCAN+rVV10": 2.71, "LDA": 2.27, "HSE06": 3.98, "dielectric-dependent hybrid": 4.11}], "agreement": {"margin": 0.02, "all methods": {"on_each_member's_sign": {"agree": 6, "disagree": 0}, "on_each_pair's_order": {"agree": 12, "disagree": 0, "too_close_to_tell": 3}}, "LDA against r²SCAN+rVV10": {"on_each_member's_sign": {"agree": 6, "disagree": 0}, "on_each_pair's_order": {"agree": 14, "disagree": 0, "too_close_to_tell": 1}, "mean_difference": -0.41, "mean_absolute_difference_as_percent_of_the_mean_size": 17.2, "mean_absolute_difference_in_changes_between_members_as_percent_of_their_mean_size": 15.4}, "HSE06 against r²SCAN+rVV10": {"on_each_member's_sign": {"agree": 6, "disagree": 0}, "on_each_pair's_order": {"agree": 14, "disagree": 0, "too_close_to_tell": 1}, "mean_difference": 1.21, "mean_absolute_difference_as_percent_of_the_mean_size": 51.0, "mean_absolute_difference_in_changes_between_members_as_percent_of_their_mean_size": 19.6}, "dielectric-dependent hybrid against r²SCAN+rVV10": {"on_each_member's_sign": {"agree": 6, "disagree": 0}, "on_each_pair's_order": {"agree": 14, "disagree": 0, "too_close_to_tell": 1}, "mean_difference": 1.01, "mean_absolute_difference_as_percent_of_the_mean_size": 42.4, "mean_absolute_difference_in_changes_between_members_as_percent_of_their_mean_size": 119.6}}}]}